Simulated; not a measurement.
{"formula": "K3WO(SH)S3", "space_group": "Pmn2_1", "property": "infrared spectrum", "method": {"name": "r²SCAN+rVV10, from the harmonic vibrations at Γ and the Born charges, with the response to a field in r²SCAN", "program": "dft", "known_error": "In our tests of r²SCAN on 200 measured infrared and Raman lines of 41 crystals, half of the frequencies were within 1.6% and nine in ten within 7%, soft ones worst, but no intensity was compared with a measurement."}, "notes": ["By symmetry, the optical modes are 12A2, seen in Raman spectra alone; and 17A1 + 11B1 + 17B2, seen in both Raman and infrared spectra.", "Only a few kinds of bond are examined in naming a mode's motion, so it may also stretch others.", "The lines are at their harmonic, transverse frequencies. Stability away from Γ wasn't calculated. Intensities are areas, averaged over directions and for a mole of the formula as it's written. A relative one has the largest as 100, and is null where symmetry forbids the line. Brackets give the direction of the field that is absorbed. Only the main shares of the kinetic energy are given.", "Harmonic stretches of bonds to H lie several per cent above the real ones.", "The values leave out spin–orbit coupling.", "The remaining notes are on the crystal's structure and ground state.", "The gap in r²SCAN+rVV10 is typically 20 to 30% too narrow, by our tests."], "values": {"infrared_active_lines": 45, "strongest_line_cm-1": 892, "its_intensity_km_per_mol": 429, "total_intensity_km_per_mol": 1899, "highest_polar_longitudinal_frequency_cm-1": 2634, "lines": [{"frequency_cm-1": 47, "symmetry": "A1 (∥ c)", "relative_intensity": 0, "raman_active": true, "kinetic_energy": "W 45%, S 26%, K 19%"}, {"frequency_cm-1": 51, "symmetry": "B2 (∥ b)", "relative_intensity": 0, "raman_active": true, "kinetic_energy": "W 58%, S 23%"}, {"frequency_cm-1": 53, "symmetry": "B1 (∥ a)", "relative_intensity": 0, "raman_active": true, "kinetic_energy": "K 47%, S 41%"}, {"frequency_cm-1": 57, "symmetry": "A2", "relative_intensity": null, "raman_active": true, "kinetic_energy": "W 53%, K 21%, S 20%"}, {"frequency_cm-1": 61, "symmetry": "A1 (∥ c)", "relative_intensity": 0, "raman_active": true, "kinetic_energy": "S 43%, K 36%, W 20%"}, {"frequency_cm-1": 71, "symmetry": "A2", "relative_intensity": null, "raman_active": true, "kinetic_energy": "S 49%, K 45%"}, {"frequency_cm-1": 71, "symmetry": "B2 (∥ b)", "relative_intensity": 1, "raman_active": true, "kinetic_energy": "S 42%, K 37%, W 16%"}, {"frequency_cm-1": 73, "symmetry": "A1 (∥ c)", "relative_intensity": 0, "raman_active": true, "kinetic_energy": "K 54%, S 41%"}, {"frequency_cm-1": 80, "symmetry": "A2", "relative_intensity": null, "raman_active": true, "kinetic_energy": "S 52%, K 44%"}, {"frequency_cm-1": 81, "symmetry": "B1 (∥ a)", "relative_intensity": 0, "raman_active": true, "kinetic_energy": "S 52%, K 40%"}, {"frequency_cm-1": 88, "symmetry": "A1 (∥ c)", "relative_intensity": 2, "raman_active": true, "kinetic_energy": "S 45%, K 42%"}, {"frequency_cm-1": 89, "symmetry": "B2 (∥ b)", "relative_intensity": 0, "raman_active": true, "kinetic_energy": "S 69%, K 24%"}, {"frequency_cm-1": 91, "symmetry": "B1 (∥ a)", "relative_intensity": 0, "raman_active": true, "kinetic_energy": "K 50%, S 46%"}, {"frequency_cm-1": 92, "symmetry": "A2", "relative_intensity": null, "raman_active": true, "kinetic_energy": "K 80%"}, {"frequency_cm-1": 103, "symmetry": "A1 (∥ c)", "relative_intensity": 2, "raman_active": true, "kinetic_energy": "K 92%"}, {"frequency_cm-1": 105, "symmetry": "B1 (∥ a)", "relative_intensity": 0, "raman_active": true, "kinetic_energy": "K 55%, S 39%"}, {"frequency_cm-1": 109, "symmetry": "B2 (∥ b)", "relative_intensity": 17, "raman_active": true, "kinetic_energy": "K 78%"}, {"frequency_cm-1": 111, "symmetry": "A2", "relative_intensity": null, "raman_active": true, "kinetic_energy": "K 66%, S 30%"}, {"frequency_cm-1": 116, "symmetry": "B1 (∥ a)", "relative_intensity": 14, "raman_active": true, "kinetic_energy": "K 81%"}, {"frequency_cm-1": 119, "symmetry": "A1 (∥ c)", "relative_intensity": 16, "raman_active": true, "kinetic_energy": "K 64%, S 33%"}, {"frequency_cm-1": 120, "symmetry": "B2 (∥ b)", "relative_intensity": 1, "raman_active": true, "kinetic_energy": "K 91%"}, {"frequency_cm-1": 123, "symmetry": "A2", "relative_intensity": null, "raman_active": true, "kinetic_energy": "K 64%, S 31%"}, {"frequency_cm-1": 126, "symmetry": "A2", "relative_intensity": null, "raman_active": true, "kinetic_energy": "K 53%, S 45%"}, {"frequency_cm-1": 132, "symmetry": "B1 (∥ a)", "relative_intensity": 5, "raman_active": true, "kinetic_energy": "S 49%, K 48%"}, {"frequency_cm-1": 135, "symmetry": "B2 (∥ b)", "relative_intensity": 1, "raman_active": true, "kinetic_energy": "K 58%, S 37%"}, {"frequency_cm-1": 138, "symmetry": "A1 (∥ c)", "relative_intensity": 11, "raman_active": true, "kinetic_energy": "K 71%, S 21%"}, {"frequency_cm-1": 150, "symmetry": "B2 (∥ b)", "relative_intensity": 3, "raman_active": true, "kinetic_energy": "K 79%, S 20%"}, {"frequency_cm-1": 152, "symmetry": "B2 (∥ b)", "relative_intensity": 0, "raman_active": true, "kinetic_energy": "S 51%, K 45%"}, {"frequency_cm-1": 152, "symmetry": "A2", "relative_intensity": null, "raman_active": true, "kinetic_energy": "S 74%, K 25%", "motion": "shifts SH groups"}, {"frequency_cm-1": 160, "symmetry": "A1 (∥ c)", "relative_intensity": 6, "raman_active": true, "kinetic_energy": "S 54%, K 43%"}, {"frequency_cm-1": 173, "symmetry": "B1 (∥ a)", "relative_intensity": 16, "raman_active": true, "kinetic_energy": "S 54%, K 46%"}, {"frequency_cm-1": 183, "symmetry": "B2 (∥ b)", "relative_intensity": 17, "raman_active": true, "kinetic_energy": "S 59%, K 37%"}, {"frequency_cm-1": 185, "symmetry": "A2", "relative_intensity": null, "raman_active": true, "kinetic_energy": "S 94%"}, {"frequency_cm-1": 185, "symmetry": "A1 (∥ c)", "relative_intensity": 0, "raman_active": true, "kinetic_energy": "S 72%, K 15%"}, {"frequency_cm-1": 187, "symmetry": "B2 (∥ b)", "relative_intensity": 0, "raman_active": true, "kinetic_energy": "S 78%"}, {"frequency_cm-1": 189, "symmetry": "A1 (∥ c)", "relative_intensity": 0, "raman_active": true, "kinetic_energy": "S 65%, K 21%"}, {"frequency_cm-1": 189, "symmetry": "B1 (∥ a)", "relative_intensity": 3, "raman_active": true, "kinetic_energy": "S 89%"}, {"frequency_cm-1": 193, "symmetry": "A1 (∥ c)", "relative_intensity": 2, "raman_active": true, "kinetic_energy": "S 80%, K 16%"}, {"frequency_cm-1": 194, "symmetry": "B2 (∥ b)", "relative_intensity": 0, "raman_active": true, "kinetic_energy": "S 85%"}, {"frequency_cm-1": 279, "symmetry": "A2", "relative_intensity": null, "raman_active": true, "kinetic_energy": "O 82%, S 16%"}, {"frequency_cm-1": 287, "symmetry": "B1 (∥ a)", "relative_intensity": 7, "raman_active": true, "kinetic_energy": "O 81%"}, {"frequency_cm-1": 287, "symmetry": "B2 (∥ b)", "relative_intensity": 2, "raman_active": true, "kinetic_energy": "O 82%"}, {"frequency_cm-1": 288, "symmetry": "A1 (∥ c)", "relative_intensity": 1, "raman_active": true, "kinetic_energy": "O 82%"}, {"frequency_cm-1": 394, "symmetry": "B2 (∥ b)", "relative_intensity": 21, "raman_active": true, "kinetic_energy": "H 95%", "motion": "turns SH groups"}, {"frequency_cm-1": 394, "symmetry": "A1 (∥ c)", "relative_intensity": 4, "raman_active": true, "kinetic_energy": "H 91%", "motion": "turns SH groups"}, {"frequency_cm-1": 397, "symmetry": "A2", "relative_intensity": null, "raman_active": true, "kinetic_energy": "H 97%", "motion": "turns SH groups"}, {"frequency_cm-1": 399, "symmetry": "B1 (∥ a)", "relative_intensity": 16, "raman_active": true, "kinetic_energy": "H 85%", "motion": "turns SH groups"}, {"frequency_cm-1": 465, "symmetry": "A1 (∥ c)", "relative_intensity": 16, "raman_active": true, "kinetic_energy": "S 74%, W 19%"}, {"frequency_cm-1": 465, "symmetry": "B2 (∥ b)", "relative_intensity": 58, "raman_active": true, "kinetic_energy": "S 76%, W 20%"}, {"frequency_cm-1": 465, "symmetry": "B1 (∥ a)", "relative_intensity": 60, "raman_active": true, "kinetic_energy": "S 69%, W 18%"}, {"frequency_cm-1": 470, "symmetry": "A2", "relative_intensity": null, "raman_active": true, "kinetic_energy": "S 75%, W 21%"}, {"frequency_cm-1": 474, "symmetry": "A1 (∥ c)", "relative_intensity": 4, "raman_active": true, "kinetic_energy": "S 93%"}, {"frequency_cm-1": 477, "symmetry": "B2 (∥ b)", "relative_intensity": 0, "raman_active": true, "kinetic_energy": "S 93%"}, {"frequency_cm-1": 892, "symmetry": "A1 (∥ c)", "relative_intensity": 100, "raman_active": true, "kinetic_energy": "O 92%", "motion": "stretches W–O"}, {"frequency_cm-1": 900, "symmetry": "B2 (∥ b)", "relative_intensity": 30, "raman_active": true, "kinetic_energy": "O 92%", "motion": "stretches W–O"}, {"frequency_cm-1": 2634, "symmetry": "A1 (∥ c)", "relative_intensity": 1, "raman_active": true, "kinetic_energy": "H 97%", "motion": "stretches S–H"}, {"frequency_cm-1": 2634, "symmetry": "B2 (∥ b)", "relative_intensity": 2, "raman_active": true, "kinetic_energy": "H 97%", "motion": "stretches S–H"}]}, "structure": {"cell": {"a": 9.514, "b": 6.338, "c": 8.037}, "sites": [["K", "2a", 0, -0.0006, 0], ["K", "4b", 0.2285, 0.6079, 0.2557], ["W", "2a", 0, 0.9968, 0.51], ["O", "2a", 0, 0.8681, 0.3176], ["H", "2a", 0, 0.5911, 0.8243], ["S", "2a", 0, 0.3424, 0.4767], ["S", "2a", 0, 0.4964, 0.9744], ["S", "4b", 0.1888, 0.8999, 0.6507]], "relaxed_in": "r²SCAN+rVV10", "starting_structure": "a calculated one from the Materials Project"}, "ground_state": {"method": "r²SCAN+rVV10", "program": "dft", "energy_above_hull_meV_per_atom": 0, "magnetic_order": "none"}, "notes_on_the_results": {"notes": ["The Born charges, as means over directions and each element's atoms, are 1.21 for K, 2.73 for W, −1.49 for O, 0.06 for H and −1.23 for S. A line's dipole needn't follow from the mean Born charges, since their principal values run from −3.01 to −0.66 for O and from −2.66 to −0.59 for S."]}, "run_times": {"this_property": ["r²SCAN+rVV10 finite-difference Γ-point phonons with their ground state (20 atoms, 36 k-points): 2.2 min on 16 vCPUs (AMD EPYC).", "r²SCAN DFPT permittivity and Born charges with their ground state (20 atoms, 36 k-points, further k-points of its own for the field's response): 18 s on 16 vCPUs (AMD EPYC).", "Together these used 40 vCPU-minutes."]}}